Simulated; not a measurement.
{"material": "amorphous SiO₂/largely crystalline HfO₂ with an oxide layer of 50% La and 50% Nb", "family": "dipole layers between amorphous silica and largely crystalline hafnia", "design": {"dopant": "La", "codopant": "Nb", "share": 50}, "added_cations_1e14_per_cm2": {"La": 3.63, "Nb": 3.63}, "method": "Learned potentials made this structure. NEP89 quenched the two films, and PET-MAD relaxed them, and then, with every mass set to 25 u, melted the middle of the stack at 5000 K, held it at 3200 K for 4.5 ps, cooled it to 1400 K in 9 ps and then to 100 K, and relaxed it. r²SCAN at 500 eV (PAW, Γ point, dipole correction) then relaxed it for up to 12 steps, towards 0.12 eV/Å. Atoms tagged 0 stayed where the potentials put them, and those tagged 2 moved as one body. The undoped stacks' and crystalline oxides' values were calculated beforehand in the DFT code, with the same PAW files. A threshold shift is the vacuum step of a blank, which is the same stack with a layer of HfO₂, less this stack's.", "check_against_measurements": "This method missed its check: for six elements, differences between mean shifts were 0.32 V off, where 0.25 was allowed and predicting no change gives 0.44. That supports a large change's direction, and not its size. The other quantities are unchecked. No measured shift was compared for Nb.", "limits": "There is no silicon channel, gate metal or fixed charge, and the layer was put at the interface by hand. The potentials have no explicit long-range electrostatics. PET-MAD's energies favour large dipoles more than r²SCAN's do, so it probably exaggerates differences between layers. The slab's free faces can set its gap. The melt's height is fixed by an assumed volume for each oxide, which the added thickness mostly repeats.", "note": "This is one small glass. Its step scatters from glass to glass by 0.6 to 1.2 V, depending on the layer, so only the mean of many is a prediction. A state's shares are as the DFT code divides it among the atoms, and another division would give other shares.", "zero_of_the_shifts": "The blank only adds HfO₂ to HfO₂, which should shift nothing, yet its vacuum step lies 0.26 ± 0.05 V from that of the stack with no layer, for an unknown cause. So the zero of these shifts is unsure by about that much, and those from the blank were mostly more negative than the measured ones.", "threshold_shift_of_all_cells_V": {"mean": -0.347, "standard_error": 0.067, "cells": 127, "mean_from_the_stack_with_no_layer": -0.077}, "r2SCAN": {"vacuum_step_hafnia_less_silica_eV": -1.034, "slab_gap_eV": 3.41, "highest_filled_state_shares": {"O": 0.94, "Si": 0.03, "Hf": 0.0, "La": 0.01, "Nb": 0.02}, "lowest_empty_state_shares": {"O": 0.32, "Si": 0.01, "Hf": 0.0, "La": 0.03, "Nb": 0.64}, "threshold_shift_V": -0.525, "largest_force_left_eV_per_angstrom": 0.397, "dopants": {"La": {"effective_coordination_number": 5.22, "oxygen_bond_angstrom": 2.447, "share_of_its_oxygens_on_Si": 0.3, "share_of_its_oxygens_on_Hf": 0.48}, "Nb": {"effective_coordination_number": 4.74, "oxygen_bond_angstrom": 1.941, "share_of_its_oxygens_on_Si": 0.4, "share_of_its_oxygens_on_Hf": 0.3}}, "Si_O_Si_bridges": 43, "oxygens_on_one_Si": 10, "O_O_bonds": 0}, "structure_from_the_learned_potentials": {"cell_angstrom": [10.5, 10.5, 30.0], "elements": "O O Si O O O O Si Si O O Si O O O Si O O Si Si Si O O Si O O O Si O O Si Si O O O O O Si Si O O O Si Si O O Si O O Si O O O O O O O O O Si O Si Si O O O O Si Si O O Si O Hf O Hf O Hf Hf O O Hf Hf O O O O Hf O O O O O O O Hf O Hf O Hf O Hf O O Hf O O Hf O O O Hf O Hf O O O O O Hf O O O Hf O O O O Hf Hf O Hf Hf Hf O O O Hf O O O O O Hf La O O O La O O O La O Nb O Nb Nb La O O O O O O Nb O O", "tags": "011101000101001110010010000011001100010010101110111010100001101011110111112211121121222211222112111112122111222222221111121112121221121222211222111111111111111111111111", "positions_angstrom": [[2.293, 9.936, 7.381], [8.324, 0.651, 10.121], [4.822, 5.367, 13.765], [2.731, 5.212, 11.233], [10.026, 10.475, 7.586], [9.996, 8.37, 12.083], [7.614, 9.796, 6.278], [3.198, 8.731, 6.787], [0.568, 2.601, 8.854], [5.854, 0.147, 10.838], [9.346, 1.275, 5.49], [5.323, 9.505, 9.806], [1.461, 1.271, 8.862], [9.196, 4.045, 5.621], [6.38, 5.234, 13.238], [6.77, 6.802, 9.761], [4.847, 5.536, 15.346], [6.15, 9.936, 8.433], [1.002, 10.329, 8.281], [7.567, 5.169, 12.137], [3.392, 6.002, 7.663], [3.493, 7.612, 7.94], [3.99, 3.997, 13.341], [0.441, 7.893, 5.987], [5.853, 1.203, 6.472], [0.282, 7.858, 7.628], [1.754, 5.787, 7.73], [6.083, 5.442, 6.929], [6.184, 3.096, 17.21], [5.715, 7.967, 10.189], [0.398, 6.431, 8.439], [9.341, 2.633, 6.41], [6.818, 5.482, 10.727], [3.446, 3.011, 10.901], [2.081, 8.043, 5.715], [0.166, 2.857, 7.312], [4.703, 9.292, 6.305], [2.961, 4.173, 9.861], [6.062, 10.117, 6.817], [10.09, 9.16, 5.405], [2.026, 10.375, 11.804], [6.029, 2.026, 8.932], [2.575, 6.664, 12.181], [9.2, 10.286, 6.181], [1.083, 9.364, 9.591], [1.513, 3.827, 9.32], [2.362, 9.382, 10.619], [9.614, 5.577, 7.843], [9.696, 1.668, 12.423], [2.824, 3.721, 12.273], [9.876, 2.687, 9.941], [6.267, 6.156, 8.372], [1.361, 3.461, 12.754], [4.55, 5.86, 6.462], [3.73, 9.7, 9.775], [10.116, 6.56, 5.475], [7.469, 5.895, 6.155], [5.995, 3.833, 6.933], [8.076, 2.392, 7.39], [6.787, 1.3, 10.192], [5.56, 8.842, 14.795], [9.087, 5.544, 6.266], [8.924, 1.925, 11.011], [3.85, 4.76, 8.633], [2.616, 7.85, 11.131], [1.249, 6.525, 13.039], [8.239, 7.545, 9.846], [9.448, 7.358, 10.932], [6.465, 2.39, 7.415], [7.348, 2.497, 11.175], [0.149, 6.635, 10.036], [7.12, 8.639, 15.369], [6.568, 1.814, 20.737], [8.29, 0.65, 20.422], [4.743, 0.513, 22.585], [8.235, 1.775, 24.164], [9.953, 9.786, 20.867], [1.31, 5.826, 20.487], [4.232, 2.31, 17.191], [6.481, 2.926, 24.593], [4.552, 2.112, 19.168], [6.588, 8.492, 19.119], [9.981, 4.361, 23.062], [10.328, 3.268, 17.141], [4.742, 5.763, 22.58], [9.988, 0.484, 24.538], [1.231, 0.518, 22.581], [4.737, 7.022, 24.161], [5.209, 0.84, 16.102], [6.489, 7.1, 20.655], [9.99, 8.176, 24.591], [8.238, 8.491, 22.778], [4.74, 8.49, 22.773], [6.53, 9.792, 20.873], [9.946, 4.558, 20.937], [4.736, 1.775, 24.164], [8.045, 7.424, 14.664], [4.709, 5.947, 20.365], [10.287, 0.454, 16.812], [6.513, 3.277, 19.305], [1.266, 9.463, 19.019], [1.232, 1.776, 24.163], [4.899, 7.313, 18.717], [1.232, 3.242, 22.771], [1.234, 7.026, 24.158], [3.027, 10.223, 20.786], [1.002, 4.709, 18.911], [10.007, 3.271, 19.228], [6.491, 0.485, 24.536], [4.735, 3.237, 22.769], [2.984, 5.733, 24.523], [9.988, 9.613, 23.065], [8.23, 5.768, 22.581], [2.983, 4.356, 23.059], [8.232, 3.242, 22.773], [1.226, 5.766, 22.578], [8.238, 2.021, 18.833], [3.031, 4.751, 20.976], [6.483, 4.582, 20.95], [9.955, 8.357, 18.939], [2.807, 7.173, 20.09], [2.985, 8.173, 24.589], [1.133, 1.842, 18.884], [4.915, 0.615, 20.479], [2.67, 3.421, 16.705], [6.486, 5.733, 24.537], [0.422, 7.175, 17.731], [6.485, 8.175, 24.595], [3.209, 8.712, 18.815], [6.49, 9.608, 23.067], [8.243, 0.518, 22.582], [1.07, 0.478, 20.392], [8.249, 5.938, 20.448], [6.484, 4.36, 23.064], [10.103, 5.238, 14.615], [9.982, 2.927, 24.591], [2.985, 0.484, 24.531], [8.236, 7.023, 24.165], [2.984, 2.925, 24.589], [8.183, 4.541, 18.95], [9.962, 1.818, 20.715], [1.237, 8.493, 22.767], [9.981, 5.734, 24.533], [2.988, 9.609, 23.064], [0.656, 10.374, 13.507], [0.676, 2.056, 14.829], [8.677, 6.434, 12.116], [10.111, 7.081, 20.483], [6.286, 5.784, 17.015], [8.181, 7.193, 18.81], [8.269, 9.792, 18.85], [4.906, 9.863, 18.888], [1.168, 5.306, 16.685], [6.761, 8.19, 16.916], [4.104, 9.807, 15.646], [8.606, 2.843, 14.858], [9.872, 7.046, 13.865], [1.053, 1.731, 16.795], [7.905, 1.317, 16.501], [2.877, 10.094, 14.399], [0.177, 8.304, 14.788], [7.93, 10.0, 15.214], [3.966, 6.56, 13.028], [8.714, 4.08, 12.451], [2.794, 0.79, 16.924], [9.948, 3.281, 13.775], [5.132, 4.781, 18.807], [3.316, 8.555, 16.84]]}, "structure_after_r2SCAN": {"cell_angstrom": [10.5, 10.5, 30.0], "elements": "O O Si O O O O Si Si O O Si O O O Si O O Si Si Si O O Si O O O Si O O Si Si O O O O O Si Si O O O Si Si O O Si O O Si O O O O O O O O O Si O Si Si O O O O Si Si O O Si O Hf O Hf O Hf Hf O O Hf Hf O O O O Hf O O O O O O O Hf O Hf O Hf O Hf O O Hf O O Hf O O O Hf O Hf O O O O O Hf O O O Hf O O O O Hf Hf O Hf Hf Hf O O O Hf O O O O O Hf La O O O La O O O La O Nb O Nb Nb La O O O O O O Nb O O", "tags": "011101000101001110010010000011001100010010101110111010100001101011110111112211121121222211222112111112122111222222221111121112121221121222211222111111111111111111111111", "positions_angstrom": [[2.293, 9.936, 7.381], [8.314, 0.842, 10.247], [5.125, 5.202, 13.605], [2.949, 5.11, 11.175], [10.026, 10.475, 7.586], [10.142, 8.095, 12.149], [7.614, 9.796, 6.278], [3.198, 8.731, 6.787], [0.568, 2.601, 8.854], [5.873, 0.163, 10.849], [9.346, 1.275, 5.49], [5.371, 9.507, 9.822], [1.461, 1.271, 8.862], [9.196, 4.045, 5.621], [6.691, 4.926, 13.183], [6.814, 6.765, 9.774], [5.064, 5.419, 15.186], [6.15, 9.936, 8.433], [1.002, 10.329, 8.281], [7.752, 4.84, 11.949], [3.392, 6.002, 7.663], [3.493, 7.612, 7.94], [4.262, 3.847, 13.208], [0.441, 7.893, 5.987], [5.853, 1.203, 6.472], [0.282, 7.858, 7.628], [1.754, 5.787, 7.73], [6.083, 5.442, 6.929], [6.856, 2.922, 16.809], [5.796, 7.967, 10.194], [0.398, 6.431, 8.439], [9.341, 2.633, 6.41], [6.889, 5.404, 10.678], [3.594, 2.895, 10.753], [2.081, 8.043, 5.715], [0.166, 2.857, 7.312], [4.703, 9.292, 6.305], [3.012, 4.089, 9.805], [6.062, 10.117, 6.817], [10.09, 9.16, 5.405], [2.028, 10.147, 11.846], [6.029, 2.026, 8.932], [2.896, 6.568, 12.085], [9.2, 10.286, 6.181], [1.133, 9.325, 9.563], [1.548, 3.799, 9.317], [2.416, 9.278, 10.587], [9.614, 5.577, 7.843], [9.883, 1.542, 12.332], [3.09, 3.605, 12.155], [9.844, 2.756, 9.876], [6.267, 6.156, 8.372], [1.61, 3.423, 12.592], [4.55, 5.86, 6.462], [3.775, 9.682, 9.771], [10.116, 6.56, 5.475], [7.469, 5.895, 6.155], [5.995, 3.833, 6.933], [8.076, 2.392, 7.39], [6.766, 1.379, 10.252], [6.094, 8.698, 14.405], [9.087, 5.544, 6.266], [8.916, 2.18, 11.11], [3.85, 4.76, 8.633], [2.759, 7.72, 11.004], [1.668, 6.425, 13.076], [8.304, 7.47, 9.915], [9.516, 7.164, 10.962], [6.465, 2.39, 7.415], [7.194, 2.63, 11.237], [0.233, 6.553, 10.033], [7.633, 8.498, 14.975], [7.289, 1.714, 20.29], [9.008, 0.558, 20.003], [5.491, 0.413, 22.146], [8.983, 1.675, 23.724], [10.692, 9.665, 20.422], [2.032, 5.768, 19.974], [4.921, 2.144, 16.767], [7.229, 2.826, 24.153], [5.241, 1.979, 18.742], [7.316, 8.397, 18.71], [10.73, 4.261, 22.622], [11.074, 3.132, 16.748], [5.491, 5.663, 22.14], [10.736, 0.384, 24.099], [1.98, 0.418, 22.141], [5.485, 6.922, 23.722], [5.852, 0.675, 15.695], [7.245, 6.997, 20.217], [10.739, 8.076, 24.152], [8.987, 8.391, 22.338], [5.488, 8.39, 22.333], [7.278, 9.7, 20.445], [10.686, 4.473, 20.479], [5.484, 1.675, 23.725], [8.336, 7.064, 14.52], [5.426, 5.84, 19.967], [11.033, 0.197, 16.292], [7.234, 3.177, 18.863], [1.986, 9.39, 18.622], [1.981, 1.676, 23.723], [5.626, 7.175, 18.302], [1.98, 3.142, 22.332], [1.983, 6.926, 23.718], [3.755, 10.117, 20.367], [1.843, 4.41, 18.548], [10.71, 3.162, 18.833], [7.24, 0.385, 24.096], [5.483, 3.137, 22.33], [3.733, 5.633, 24.084], [10.736, 9.513, 22.625], [8.979, 5.668, 22.141], [3.732, 4.256, 22.619], [8.981, 3.142, 22.334], [1.975, 5.666, 22.138], [8.964, 1.899, 18.408], [3.759, 4.657, 20.525], [7.226, 4.474, 20.512], [10.724, 8.234, 18.699], [3.64, 7.122, 19.874], [3.734, 8.073, 24.15], [1.794, 1.668, 18.442], [5.64, 0.507, 20.051], [3.289, 3.158, 16.218], [7.234, 5.633, 24.098], [1.562, 6.904, 17.937], [7.234, 8.075, 24.155], [3.902, 8.567, 18.475], [7.239, 9.508, 22.627], [8.991, 0.418, 22.143], [1.806, 0.374, 19.992], [8.965, 5.826, 20.021], [7.232, 4.26, 22.624], [10.442, 4.925, 14.395], [10.731, 2.827, 24.152], [3.734, 0.384, 24.092], [8.985, 6.923, 23.726], [3.732, 2.825, 24.15], [8.919, 4.42, 18.524], [10.691, 1.71, 20.316], [1.986, 8.393, 22.328], [10.73, 5.634, 24.094], [3.737, 9.509, 22.625], [0.724, 10.066, 13.616], [1.173, 1.853, 14.474], [8.875, 6.095, 12.045], [10.771, 7.003, 20.233], [6.815, 5.76, 16.568], [8.982, 7.106, 18.361], [9.01, 9.703, 18.438], [5.614, 9.722, 18.499], [1.968, 5.115, 16.39], [7.35, 8.294, 16.58], [4.622, 9.65, 15.303], [9.044, 2.564, 14.766], [10.229, 6.729, 13.781], [1.741, 1.549, 16.452], [8.368, 0.944, 16.237], [3.273, 9.86, 14.19], [0.427, 7.848, 14.95], [8.626, 9.722, 14.656], [4.362, 6.418, 12.802], [8.988, 3.749, 12.099], [3.501, 0.599, 16.62], [10.375, 2.997, 13.642], [5.848, 4.669, 18.39], [3.96, 8.36, 16.504]]}, "run_times": ["melt and quench of 2 cells with the learned potential PET-MAD, 64 runs (168 atoms): 2,417 to 5,120 s each on 4 vCPUs (AMD EPYC, Intel Xeon).", "r²SCAN relaxation, 127 runs (168 atoms): 125 to 1,059 s each on 16 vCPUs (AMD EPYC, Intel Xeon).", "HSE06 single point, 4 runs (168 atoms): 414 to 1,059 s each on 16 vCPUs (AMD EPYC, Intel Xeon)."]}